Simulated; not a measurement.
{"formula": "CrMnGaC", "space_group": "P-3m1", "property": "magnetocrystalline anisotropy and orbital moments", "method": {"name": "r²SCAN with spin–orbit coupling, in the projected form, by second variation, summed by tetrahedra, without the spins' canting", "program": "dft", "known_error": "On 20 ferromagnetic metals in our tests, given their measured structures and orders, it had the measured easy direction for 16 and the anisotropy constant within a factor of two for 10, but another order can reverse its sign. r²SCAN has no unique form for spins that can tilt. On 60 random magnets with small cells, in the DFT code but with smearing, older PAW data and coarser k-meshes, the spin–orbit part in its multicollinear form, which we trust less, differed from the projected form's by a median of 21%, and had the other sign for 6."}, "notes": ["The anisotropy is for 0 K, and includes the dipolar energy. We haven't tested the orbital moments against measurements.", "An element's sites are numbered as they come in the structure.", "The remaining notes are on the crystal's structure and ground state.", "r²SCAN puts the magnetic metals Cr, Fe and Co too low in energy beside many of their compounds, so one that has been made can seem unstable, most of all where that element is among its competing phases.", "r²SCAN can give a metal moments that are too large, or that the real one lacks, and can choose the wrong order."], "caution": "The crystal's structure or ground state is in some doubt; see the notes after the results.", "structure": {"cell": {"a": 2.887, "c": 12.54}, "sites": [["Cr", "2d", "1/3", "2/3", 0.0868], ["Mn", "2d", "1/3", "2/3", 0.4119], ["Ga", "2d", "1/3", "2/3", 0.75], ["C", "1a", 0, 0, 0], ["C", "1b", 0, 0, 0.5]], "relaxed_in": "r²SCAN", "starting_structure": "a calculated one from the Open Quantum Materials Database"}, "values": {"anisotropy_constant_MJ_per_m3": 0.53, "anisotropy_energy_meV_per_magnetic_atom": 0.076, "easy_axis": "[0.50 1 −0.33]", "hard_axis": "a", "direction_is_clear_of_the_k_point_error": true, "orbital_moments_μB": {"spins along [0.50 1 −0.33]": {"Cr": -0.009, "Mn": 0.008}, "spins along [0.50 1 0.12]": {"Cr": 0.004, "Mn": 0.008}}}, "ground_state": {"method": "r²SCAN", "program": "dft", "energy_above_hull_meV_per_atom": 20, "magnetic_order": "antiferromagnetic", "kind_of_order_is_decided_in_this_method": false}, "notes_on_the_results": {"notes": ["In the calculated order, spins are opposed in 2/3 of the Cr–Cr pairs at 2.74 Å and in 1/3 of the Mn–Mn pairs at 2.77 Å. The real crystal's pattern can be another.", "Spin–orbit coupling is added to the collinear state by second variation. In r²SCAN the spin moments within atomic spheres are Cr ±1.42, Mn ±2.37, Ga ±0.04, C1 ±0.10 μB. The magnetic atoms are taken to be those of Cr and Mn.", "The easiest direction is [0.50 1 −0.33]. Spins along [0.50 1 0.12] cost 0.076 meV per magnetic atom more, and along a, the hardest, 0.108. The barrier between the first two is K = 0.53 MJ/m³, to within about 0.01 from the k-points and how they are summed. The order has less symmetry than the crystal, and this is for the domain whose spins are reversed by the shortest step along [110] and kept by that along a.", "In meV per magnetic atom, the energy along [0.50 1 0.12] less that along [0.50 1 −0.33] is made of +0.034 from spin–orbit coupling in second variation with smearing, −0.003 from removing the smearing and +0.045 from the dipolar fields between the atoms (without a sample's shape). Half the change in each element's spin–orbit energy is Cr +0.002, Mn +0.028, Ga +0.004, C +0.000. That splits what two elements cause together equally between them, and would add up to the first part if second order were exact.", "Orbital moments are means over a site's atoms, projected on orthogonalised (Löwdin) atomic orbitals, in second variation, and positive where parallel to the atom's spin.", "The dipolar part is summed over the spin density of the run without spin–orbit coupling. It leaves out each atom's field on itself, taking an atom to be all the points that lie nearest to it. With touching spheres as the atoms, it would be +0.043 meV per magnetic atom, in place of +0.045.", "In its projected form, r²SCAN sees the spin density only along the direction that is being tested, so a tilt of the spins away from that direction has no exchange field. Symmetry lets the spins cant when they lie along some of these directions. The projected form leaves out the energy of that canting, which can exceed the whole anisotropy, and reverse its sign.", "The finest k-mesh has 2,592 points. The directions' energies are summed on it by tetrahedra, which have no smearing but converge more slowly with the k-mesh. The density, the spin and orbital moments and the elements' shares have a Gaussian smearing of 0.1 eV. The PAW data and the cutoff, of 528 eV, are the defaults of the DFT code.", "The remaining notes are on the crystal's structure and ground state.", "In its magnetic order, a distortion strains the crystal by up to 0.7% and shifts atoms by up to 0.06 Å, which is averaged out in the structure that is given."]}, "run_times": {"this_property": ["r²SCAN single point (16 atoms, 324 k-points, spin-polarised): 34 s on 8 vCPUs (Intel Xeon).", "NumPy and SciPy, dipolar sum over the spin density: 6 s on 8 vCPUs (Intel Xeon).", "r²SCAN single point with force-theorem magnetic anisotropy, continued from the converged state, 2 runs (16 atoms, 324 k-points, spin-polarised): 2.4 min and 11 min (2,592-point k-mesh for the non-self-consistent bands) on 8 vCPUs (Intel Xeon).", "Together these used 1.9 vCPU-hours."]}}